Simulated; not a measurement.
{"formula": "NaTlTcBr6", "space_group": "P-31c", "property": "altermagnetism and spin splitting", "method": {"name": "r²SCAN+rVV10", "program": "dft", "known_error": "Its classing of a given order agreed with a second analysis for all 137 antiferromagnets in our tests, so it is as sure as the calculated order and structure."}, "notes": ["These values belong to the calculated collinear order, which may well not be the real one, and another order would have others.", "The values leave out spin–orbit coupling.", "The remaining notes are on the crystal's structure and ground state.", "Without a U, the gap in r²SCAN+rVV10 of a compound with moments on an open d shell can be several times too narrow.", "r²SCAN+rVV10 can choose the wrong magnetic order, or give one to a crystal that really has none."], "structure": {"cell": {"a": 7.195, "c": 12.987}, "sites": [["Na", "2c", "1/3", "2/3", 0.25], ["Tl", "2b", 0, 0, 0], ["Tc", "2d", "2/3", "1/3", 0.25], ["Br", "12i", 0.041, 0.391, 0.6363]], "relaxed_in": "r²SCAN+rVV10", "starting_structure": "a calculated one from the Alexandria database"}, "values": {"is_altermagnet": false, "largest_spin_moment_within_a_sphere_μB": 2.19}, "ground_state": {"method": "r²SCAN+rVV10", "program": "dft", "energy_above_hull_meV_per_atom": 51, "magnetic_order": "antiferromagnetic"}, "notes_on_the_results": {"notes": ["In the calculated order, spins are opposed in 2/3 of the Tc–Tc pairs at 7.20 Å and in 1/3 at 7.71 Å. The real crystal's pattern can be another.", "It isn't an altermagnet, since a translation takes one spin's atoms to the other's, which makes the two spins' bands the same at every k-point. None of the orders that were searched is one."]}}